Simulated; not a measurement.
{"formula": "Sr3ZnSn2", "space_group": "Pnma", "property": "electric field gradients and quadrupole couplings", "method": {"name": "r²SCAN", "program": "dft", "known_error": "In our tests on 74 crystals, 83 quadrupole couplings of various elements lay typically 10% from the measured ones, and within 25% four times in five, though small ones can be far off."}, "notes": ["The gradients are for atoms at rest. Vzz is the tensor's principal value of largest size. A coupling is the size of eQVzz/h, for the isotope's tabulated quadrupole moment Q (Stone, IAEA, INDC(NDS)-0833, 2021). A site's number counts its element's sites in the structure's order.", "Spin–orbit coupling is left out, which can move the gradients at and beside Sn. In our tests it moved some heavy elements' by next to nothing, and Bi's in Bi₂Se₃ by over half."], "structure": {"cell": {"a": 13.075, "b": 4.738, "c": 13.133}, "sites": [["Sr", "4c", 0.0581, 0.25, 0.1205], ["Sr", "4c", 0.2062, 0.25, 0.8078], ["Sr", "4c", 0.3772, 0.25, 0.0593], ["Zn", "4c", 0.1299, 0.25, 0.3711], ["Sn", "4c", 0.3039, 0.25, 0.4899], ["Sn", "4c", 0.4701, 0.25, 0.8151]], "relaxed_in": "r²SCAN", "starting_structure": "a calculated one from the Alexandria database"}, "values": {"sites": {"Sr1": {"Vzz_1e21_V_per_m2": 2.9, "asymmetry": 0.71, "isotope": "87Sr", "quadrupole_coupling_size_MHz": 21.4, "highest_NQR_line_MHz": 3.42}, "Sr2": {"Vzz_1e21_V_per_m2": -3.72, "asymmetry": 0.59, "isotope": "87Sr", "quadrupole_coupling_size_MHz": 27.4, "highest_NQR_line_MHz": 4.44}, "Sr3": {"Vzz_1e21_V_per_m2": 5.64, "asymmetry": 0.29, "isotope": "87Sr", "quadrupole_coupling_size_MHz": 41.6, "highest_NQR_line_MHz": 6.89}, "Zn": {"Vzz_1e21_V_per_m2": 8.46, "asymmetry": 0.07, "Vzz_axis": "at 87° to its shortest bond (to Sn)", "isotope": "67Zn", "quadrupole_coupling_size_MHz": 25.0, "highest_NQR_line_MHz": 7.48}, "Sn1": {"Vzz_1e21_V_per_m2": -12.0, "asymmetry": 0.7}, "Sn2": {"Vzz_1e21_V_per_m2": 9.6, "asymmetry": 0.2}}}, "ground_state": {"method": "r²SCAN", "program": "dft", "energy_above_hull_meV_per_atom": 34, "magnetic_order": "none"}, "notes_on_the_results": {"notes": ["Among the atoms of Zn, Vzz lies along 2 different directions.", "At Sr1, Sr2, Sr3, Sn1 and Sn2, a coarser mesh of k-points may change the gradient by up to a quarter, or by 0.04 × 10²¹ V/m² where it is small."]}, "run_times": {"this_property": ["r²SCAN single point with electric field gradients, 2 runs (24 atoms): 17 s (108 k-points) and 47 s (264 k-points) on 16 vCPUs (AMD EPYC)."]}}